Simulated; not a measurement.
{"formula": "Ba3Np2VO9", "space_group": "Cc", "property": "Mössbauer parameters", "of": {"nucleus": "237Np"}, "method": {"name": "r²SCAN", "program": "dft", "known_error": "In our tests its isomer shifts missed 6 measured ones by 6 mm/s on average, of a range of 92."}, "notes": ["The parameters are for atoms at rest. They are calculated with harder PAW data than usual. Velocities are for the γ ray of 59.54 keV. They are calculated without the U, on the structure and in the magnetic order that r²SCAN+U gave. The coupling is eQVzz, for the ground level's tabulated quadrupole moment Q of +3886 mb (Stone, IAEA, INDC(NDS)-0833, 2021). A site's number counts its element's sites in the structure's order.", "The isomer shift is against NpAl₂, from the density at the nucleus by a straight line that is fitted to the measured shifts of 6 sites. So few sites, of which only one is in a metal, make the known error itself unsure. The one of Np(VI) was missed by 16 mm/s when it was left out of the fit. We haven't compared this nucleus's calculated couplings with measured ones.", "Spin–orbit coupling is left out, which can move the gradients at and beside Np. In our tests it moved some heavy elements' by next to nothing, and Bi's in Bi₂Se₃ by over half.", "The gradients are those of the magnetic state, whose order, uneven filling of the orbitals or slight distortion can give a site a gradient or an asymmetry that the structure's symmetry forbids.", "The remaining notes are on the crystal's structure and ground state.", "The ground state's moments on neptunium are the spins alone, without the orbital moments that spin–orbit coupling brings. The real moments on neptunium, and their order, may be quite different, or they may vanish.", "In our tests on oxides, the gap in r²SCAN with a U missed measured ones by 0.5 eV on average, and was about as often too wide as too narrow.", "r²SCAN+U can choose the wrong magnetic order, or give one to a crystal that really has none.", "With a U, an order of the d orbitals can distort a crystal far more than it really does."], "caution": "The crystal's structure or ground state is in some doubt; see the notes after the results.", "values": {"sites": {"Np1": {"isomer_shift_mm_per_s": -11, "quadrupole_coupling_mm_per_s": null}, "Np2": {"isomer_shift_mm_per_s": -37, "quadrupole_coupling_mm_per_s": null}}, "mean_isomer_shift_mm_per_s": -24}, "structure": {"cell": {"a": 10.485, "b": 5.963, "c": 14.813, "beta": 90.76}, "sites": [["Ba", "4a", 0, 0.0007, 0], ["Ba", "4a", 0.1656, 0.4976, 0.6565], ["Ba", "4a", 0.3338, 0.0014, 0.3286], ["Np", "4a", 0.1674, 0.4994, 0.9182], ["Np", "4a", 0.4993, 0.4978, 0.7385], ["V", "4a", 0.3325, 0.0011, 0.0771], ["O", "4a", 0.0732, 0.2857, 0.3116], ["O", "4a", 0.0966, 0.2043, 0.8385], ["O", "4a", 0.1636, 0.0002, 0.1593], ["O", "4a", 0.2467, 0.2068, 0.491], ["O", "4a", 0.266, 0.2672, 0.0116], ["O", "4a", 0.3383, 0.4973, 0.8256], ["O", "4a", 0.4018, 0.2649, 0.6493], ["O", "4a", 0.4206, 0.2174, 0.1694], ["O", "4a", 0.4956, 0.0023, 0.9987]], "relaxed_in": "r²SCAN+U (U = 1 eV on Np and 1 eV on V)", "starting_structure": "a calculated one from the Alexandria database"}, "ground_state": {"method": "r²SCAN+U", "program": "dft", "energy_above_hull_meV_per_atom": 65, "magnetic_order": "ferrimagnetic"}, "notes_on_the_results": {"notes": ["At Np1 the calculation gives a quadrupole coupling eQVzz of −10.67 mm/s, from Vzz = −5.45 at 59° to its shortest bond (to O) and η = 0.21 to 0.23, with Vzz in 10²¹ V/m².", "At Np2 the calculation gives a quadrupole coupling eQVzz of +18.24 mm/s, from Vzz = +9.32 at 53° to its shortest bond (to O) and η = 0.19, with Vzz in 10²¹ V/m².", "No quadrupole coupling is given as a value, since the f shell may be partly filled, and this calculation can't be relied on for which of its orbitals are filled.", "No hyperfine field is given, since at Np it usually comes mostly from the 5f electrons' orbital moment, which needs spin–orbit coupling.", "The remaining notes are on the crystal's structure and ground state.", "The crystal's relaxation began in space group P-3m1 with 15 atoms in the primitive cell, and didn't keep that symmetry.", "The lowest calculated mixture of competing phases rests on the fitted energy of V, with which that metal's compounds are usually off by 0.1 eV for each of its atoms, and seldom by over 0.3. Alloys and other metal-rich compounds of V are left out in r²SCAN+U, and one of them might lower the mixture.", "The electrons with a U may settle in several states, and this is the lowest that a search found in this cell."]}, "run_times": {"this_property": ["r²SCAN single point, 2 runs (30 atoms, spin-polarised): 1.7 min (24 k-points) and 3.9 min (96 k-points) on 16 vCPUs.", "r²SCAN single point with electric field gradients (30 atoms, 96 k-points, spin-polarised, 800 eV cutoff): 16 min on 16 vCPUs (Intel Xeon).", "Together these used 5.8 vCPU-hours."]}}